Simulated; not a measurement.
{"formula": "NpCu2Ge2", "space_group": "I4/mmm", "property": "Bader charges", "method": {"name": "r²SCAN, with Bader's analysis of the density", "program": "our DFT code", "known_error": "In our tests on over 100 crystals, our DFT code's and VASP's mean charges of an element differed by 0.01 e in the median, and by about 0.3 e at most, in perchlorates, where our DFT code's match a calculation with all the electrons."}, "notes": ["A Bader charge is not an oxidation state: in a salt it's usually smaller, and in an alloy it also counts how the atoms share the space.", "Our own script averages the atoms' charges, and gives any maximum of the density on a bond between two like atoms of a non-metal or metalloid to those atoms.", "Electrons between the atoms, as in an electride, count as an atom's unless the density has a maximum there.", "The values leave out spin–orbit coupling.", "The remaining notes are on the crystal's structure and ground state.", "A partly filled 5f shell has several states in r²SCAN, and a calculation can end in one that is up to 0.1 eV per atom above the lowest, with another gap and another ranking of the magnetic orders. In our tests, r²SCAN's volumes for metals with moments on uranium, plutonium or americium ran from 6% too small to 15% too large.", "The ground state's moments on neptunium are the spins alone, without the orbital moments that spin–orbit coupling brings. The real moments on neptunium, and their order, may be quite different, and in many such metals they vanish.", "DFT can miss strong correlation in the 5f bands of neptunium, so the real states at the Fermi level may be quite different.", "r²SCAN can give a metal moments that are too large, or that the real one lacks, and can choose the wrong order."], "caution": "The crystal's structure or ground state is in some doubt; see the notes after the results.", "structure": {"cell": {"a": 4.09, "c": 10.265}, "sites": [["Np", "2a", 0, 0, 0], ["Cu", "4d", 0, 0.5, 0.25], ["Ge", "4e", 0, 0, 0.3784]], "relaxed_in": "r²SCAN", "starting_structure": "a calculated one from the Materials Project"}, "values": {"mean_charges_e": {"Np": 1.47, "Cu": -0.14, "Ge": -0.59}, "mean_basin_volumes_Å3": {"Np": 21.4, "Cu": 13.8, "Ge": 18.5}}, "ground_state": {"method": "r²SCAN", "program": "our DFT code", "energy_above_hull_meV_per_atom": 0, "magnetic_order": "antiferromagnetic"}, "notes_on_the_results": {"notes": ["The remaining notes are on the crystal's structure and ground state.", "In its magnetic order, a distortion shifts atoms by up to 0.02 Å, which is averaged out in the structure that is given."]}, "run_times": {"this_property": ["Our DFT code, r²SCAN single point with Bader charges (10 atoms, 525 k-points, spin-polarised): 76 s on 16 vCPUs (AMD EPYC)."]}}